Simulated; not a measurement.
{"formula": "NaMoSiO5", "space_group": "C2/c", "property": "electric field gradients and quadrupole couplings", "method": {"name": "r²SCAN+U (U = 2.7 eV on Mo)", "program": "dft", "known_error": "In our tests on 74 crystals, none a known magnet or with a U, 83 quadrupole couplings lay typically 10% from the measured ones, but small ones can be far off, and in four salts with nearly degenerate d orbitals Fe's Mössbauer splittings were mostly 1.6 to 3 times too large."}, "notes": ["The gradients are for atoms at rest. Vzz is the tensor's principal value of largest size. A coupling is the size of eQVzz/h, for the isotope's tabulated quadrupole moment Q (Stone, IAEA, INDC(NDS)-0833, 2021). A site's number counts its element's sites in the structure's order.", "The gradients are those of the magnetic state, whose order, uneven filling of the orbitals or slight distortion can give a site a gradient or an asymmetry that the structure's symmetry forbids. Where it makes a site's atoms differ, the largest is given. An NQR line leaves out the hyperfine field of that order, which would split it.", "The remaining notes are on the crystal's structure and ground state.", "The gap in r²SCAN+U may be too narrow, but a U on Mo or W can also open a gap in a crystal that is really a metal.", "r²SCAN+U can choose the wrong magnetic order, or give one to a crystal that really has none.", "A U can give moments to a compound with one d electron that really has none, as it does the metal SrVO₃, and VO₂, whose ions really pair."], "caution": "Some of these results are doubtful; see the notes after them.", "values": {"sites": {"Na": {"Vzz_1e21_V_per_m2": 1.4, "asymmetry": 0.38, "Vzz_axis": "at 90° to its shortest bond (to O)", "isotope": "23Na", "quadrupole_coupling_size_MHz": 3.53, "highest_NQR_line_MHz": 1.81}, "Mo": {"Vzz_1e21_V_per_m2": -10.9, "asymmetry": 0.71, "isotope": "95Mo", "quadrupole_coupling_size_MHz": 5.78, "highest_NQR_line_MHz": 1.6}, "Si": {"Vzz_1e21_V_per_m2": -0.62, "asymmetry": 0.96}, "O1": {"Vzz_1e21_V_per_m2": 2.38, "asymmetry": 0.23, "isotope": "17O", "quadrupole_coupling_size_MHz": 1.47, "highest_NQR_line_MHz": 0.437}, "O2": {"Vzz_1e21_V_per_m2": 5.81, "asymmetry": 0.15, "isotope": "17O", "quadrupole_coupling_size_MHz": 3.59, "highest_NQR_line_MHz": 1.07}, "O3": {"Vzz_1e21_V_per_m2": 6.4, "asymmetry": 0.19, "isotope": "17O", "quadrupole_coupling_size_MHz": 3.96, "highest_NQR_line_MHz": 1.18}}}, "structure": {"cell": {"a": 6.674, "b": 8.674, "c": 7.257, "beta": 114.84}, "sites": [["Na", "4e", 0, 0.331, 0.25], ["Mo", "4a", 0, 0, 0], ["Si", "4e", 0, 0.6836, 0.25], ["O", "4e", 0, 0.0654, 0.25], ["O", "8f", 0.0967, 0.2098, 0.6201], ["O", "8f", 0.1906, 0.432, 0.9006]], "relaxed_in": "r²SCAN+U (U = 2.7 eV on Mo)", "starting_structure": "a calculated one from the Alexandria database"}, "ground_state": {"method": "r²SCAN+U", "program": "dft", "energy_above_hull_meV_per_atom": 44, "magnetic_order": "ferromagnetic"}, "notes_on_the_results": {"notes": ["Where the asymmetry is near 1, Vzz's sign and axis say little.", "The remaining notes are on the crystal's structure and ground state.", "The electrons with a U may settle in several states, and this is the lowest that a search found in this cell."]}, "run_times": {"this_property": ["r²SCAN+U single point with electric field gradients (16 atoms, 240 k-points, spin-polarised): 42 s on 16 vCPUs (Intel Xeon)."]}}